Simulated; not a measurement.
{"formula": "MnCuZn2", "space_group": "Fm-3m", "property": "relaxed structure and formation energy", "method": {"name": "r²SCAN", "program": "dft", "known_error": "On magnetic metals in our tests, it missed measured formation enthalpies by 0.08 eV per atom and volumes by 2% on average. Its competing phases and elements may have used any of our builds. Put on one zero, their energies agreed within 0.13 meV per atom in nine of ten, but about one magnetic run in fifty ended in another state."}, "notes": ["A learned potential took the relaxation's first steps, and DFT finished it. No distortion of lower symmetry was looked for, except any that an order of spins or orbitals brings, so the crystal may be unstable against one.", "The hull is built from a list of measured and predicted phases of these elements, in the same method. Most of those were relaxed by a learned potential and then loosely by DFT, which in a few left the potential's cell as it was.", "In our tests the cohesive energies of 22 transition metals missed by 0.4 eV per atom on average, and a compound carries its elements' errors in proportion.", "The states at the Fermi level are averaged over about 0.1 eV.", "The formation energy is relative to antiferromagnetic δ-Mn (lower in r²SCAN than its usual form), fcc Cu and hcp Zn.", "Our list of phases has no other structure of this formula, so none was compared.", "r²SCAN can give a metal moments that are too large, or that the real one lacks, and can choose the wrong order."], "values": {"formation_energy_eV_per_atom": -0.092, "energy_above_hull_meV_per_atom": 28, "cohesive_energy_eV_per_atom": 2.61, "band_gap_eV": 0.0, "states_at_fermi_level_per_eV_per_atom": 0.34, "unenhanced_sommerfeld_coefficient_mJ_per_K2_per_mol_of_atoms": 0.79, "density_g_per_cm3": 7.81, "volume_Å3_per_atom": 13.24, "magnetic_order": "ferromagnetic", "kind_of_order_is_decided_in_this_method": true, "net_moment_μB_per_formula_unit": 3.78, "dimensions_of_bonding": 3, "is_polar": false, "nearest_neighbours_Å": {"Cu–Zn": 2.58, "Mn–Zn": 2.58}, "neighbours": {"Mn": "8 Zn at 2.58 Å and 6 Cu at 2.98 Å", "Cu": "8 Zn at 2.58 Å and 6 Mn at 2.98 Å", "Zn": "4 Mn at 2.58 Å, 4 Cu at 2.58 Å and 6 Zn at 2.98 Å"}, "lowest_mixture_of_other_formulas": [{"formula": "Cu5Zn8", "space_group": "I-43m", "share_of_atoms": 0.542, "formation_energy_eV_per_atom": -0.126, "structure_is_from": "the Materials Project"}, {"formula": "MnZn", "space_group": "Pm-3m", "share_of_atoms": 0.333, "formation_energy_eV_per_atom": -0.111, "structure_is_from": "the Materials Project"}, {"formula": "Mn2Cu", "space_group": "I4/mmm", "share_of_atoms": 0.125, "formation_energy_eV_per_atom": -0.118, "structure_is_from": "our own calculations"}], "energy_above_that_mixture_meV_per_atom": 28}, "structure": {"cell": {"a": 5.962}, "sites": [["Mn", "4a", 0, 0, 0], ["Cu", "4b", 0.5, 0.5, 0.5], ["Zn", "8c", 0.25, 0.25, 0.25]], "relaxed_in": "r²SCAN", "before_relaxation": {"source": "a calculated one from the Open Quantum Materials Database", "space_group": "Fm-3m", "cell": {"a": 5.947}, "sites": [["Mn", "4a", 0, 0, 0], ["Cu", "4b", 0.5, 0.5, 0.5], ["Zn", "8c", 0.25, 0.25, 0.25]]}}, "run_times": {"relaxation_and_ground_state": ["The learned potential PET-OMat, first guess at the structure, which DFT may not use (4 atoms): 9 s on 4 vCPUs (AMD EPYC).", "r²SCAN single point, 5 runs (spin-polarised): from 5 s (4 atoms, 6×6×6 k-mesh) to 19 s (8 atoms, 768 k-points) on 4 vCPUs (AMD EPYC), summing to 61 s.", "r²SCAN single point, 2 runs (16 atoms, 256 k-points, spin-polarised, light settings): 8 to 13 s each on 16 vCPUs (AMD EPYC).", "r²SCAN relaxation (4 atoms, 9×9×9 k-mesh, spin-polarised, 4 steps): 9 s on 4 vCPUs (AMD EPYC).", "r²SCAN relaxation, 3 runs (spin-polarised): from 6 s (4 atoms, 16×16×16 k-mesh, 2 steps) to 14 s (8 atoms, 768 k-points, 5 steps) on 16 vCPUs (AMD EPYC), summing to 30 s.", "r²SCAN single point with band energies (4 atoms, 16×16×16 k-mesh, bands at 145 k-points, spin-polarised): 17 s on 4 vCPUs (AMD EPYC).", "Together these used 20 vCPU-minutes."]}}